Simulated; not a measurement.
{"formula": "Fe13Co3", "space_group": "Amm2", "property": "magnetic ground state among collinear orders", "method": {"name": "r²SCAN", "program": "dft", "known_error": "On metals of V to Ni other than oxides and halides in our tests, it told rightly whether a magnet has a net moment or is an antiferromagnet in 82 of 96, made strong magnets' net moments 14% too large on average, and gave moments to 13 of 22 that have no magnetic order. Its competing phases and elements may have used any of our builds. Put on one zero, their energies agreed within 0.13 meV per atom in nine of ten, but about one magnetic run in fifty ended in another state."}, "notes": ["The moments are spins alone, and a site's is that within a sphere whose radius is about 0.4 of its atom's shortest bond.", "A label such as Fe1 counts that element's sites, in the structure's order.", "Moments that are too large can reverse the polarisation's sign, as they do in iron.", "r²SCAN puts the magnetic metals Cr, Fe and Co too low in energy beside many of their compounds, so one that has been made can seem unstable, most of all where that element is among its competing phases.", "In our tests r²SCAN made most magnetic metals' net moments too large, a few by over half. A weak moment can be several times too large, and even a large one may not be real."], "caution": "Some of these results are doubtful; see the notes after them.", "values": {"magnetic_order": "ferromagnetic", "kind_of_order_is_decided_in_this_method": true, "net_moment_μB_per_formula_unit": 39.84, "magnetisation_T": 2.52, "site_moments_μB": {"Fe1": 2.79, "Fe2": 2.84, "Fe3": 2.83, "Fe4": 2.83, "Fe5": 2.83, "Fe6": 2.78, "Fe7": 2.76, "Co1": 1.98, "Co2": 1.94}, "spin_polarisation_at_fermi_level_percent": -48, "list_of_orders": [{"order": "parallel spins", "energy_meV_per_magnetic_atom": 0}, {"order": "spins opposed in all of the Co2–Fe1 pairs at 2.43 Å, none of the Co1–Fe7 pairs at 2.45 Å, none of the Co2–Fe3 pairs at 2.45 Å and none of the Co2–Fe2 pairs at 2.45 Å", "energy_meV_per_magnetic_atom": 100}, {"order": "spins opposed in none of the Co2–Fe1 pairs at 2.43 Å, all of the Co1–Fe7 pairs at 2.45 Å, none of the Co2–Fe3 pairs at 2.45 Å and none of the Co2–Fe2 pairs at 2.45 Å", "energy_meV_per_magnetic_atom": 101}]}, "structure": {"cell": {"a": 5.68, "b": 8.063, "c": 8.054}, "sites": [["Fe", "2a", 0, 0, 0], ["Fe", "2a", 0, 0, 0.4927], ["Fe", "2b", 0.5, 0, 0.4933], ["Fe", "4c", 0.2517, 0, 0.7469], ["Fe", "4d", 0, 0.2475, 0.2462], ["Fe", "4e", 0.5, 0.2458, 0.2454], ["Fe", "8f", 0.2518, 0.248, 0.9955], ["Co", "2b", 0.5, 0, 0.9959], ["Co", "4c", 0.2508, 0, 0.245]], "relaxed_in": "r²SCAN", "starting_structure": "a calculated one from the Alexandria database"}, "ground_state": {"method": "r²SCAN", "program": "dft", "energy_above_hull_meV_per_atom": 13}, "notes_on_the_results": {"notes": ["By their coarse meshes of k-points, the list's energies can be several meV off.", "The polarisation is averaged over about 0.1 eV, and is negative since it favours the minority spin.", "Another structure of this formula, one from the Materials Project in space group P4/mmm, lies 6 meV per atom below the crystal.", "This is the lowest state found from 51 collinear starts. The list's distances and energies, per Fe or Co atom, are from rougher runs with fewer k-points, on the structure relaxed from parallel spins. With the two compared states relaxed and with the full k-points, the best other state lies 99 meV per Fe or Co atom higher. The list leaves out further states, from +103 up."]}}